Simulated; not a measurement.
{"what": "The least recoil energy that knocks SiH₃ off a surface, as in sputtering and in the ion step of plasma atomic layer etching", "surface": "bare Si(111), with adatoms and rest atoms (2×2), then modified (added H: 24 in the cell, or 15.6 per nm²)", "kick": "It's given to the group SiH₃, led by its Si, along the outward normal. All its atoms get the same velocity, whereas a real collision usually hits one. Of a recoil of the Si alone, only 90% would be the motion of the group as a whole, so its threshold could be quite different.", "series": "Other records change the material, its ending, the modifier, its coverage, the kicked atoms or the angle.", "method": "Born–Oppenheimer molecular dynamics in plane-wave PAW DFT, with r²SCAN in VASP, a cutoff of 400 eV and no dipole correction. It has a shifted 2×2 mesh, Gaussian smearing of 0.08 eV, whose free energy it follows, and the PAW files H and Si.", "search": "The kicked atoms are given one common velocity, and the rest start still, at 0 K. Velocity Verlet moves them on VASP's forces, with no thermostat and a time step that keeps each move under about 0.1 Å. As bonds stretch, the electrons are solved again from spin-polarised starts, and a lower state is taken. A trial near the threshold then goes back to about where that state became the lower. The energy that it still gains is added to the outward motion of the kicked atoms and their ligands. A trial ends once the leading atom has turned back, or has come clear, with whatever it carries, by 2.5 Å more than the covalent radii's sum and at least 4 Å, or by 0.8 Å less once it's over the whole slab and pulled by under 0.2 eV/Å. One that does neither in 1.6 ps or 700 steps, or that nears the slab's next image, counts as not leaving. One that is clear counts as leaving if it has energy to spare. That is its kinetic energy along the normal, less the binding that remains and the numerical drift of the total energy, of which a hot molecule, or one with atoms that weren't kicked, is charged only its rise's share. The binding comes from the slab and the fragment calculated apart, each neutral and as it stands. Kicks are tried until one that takes it off and one that doesn't lie within 6%. That assumes that a stronger kick never does less, which can fail where the atom runs into others or can take them with it. Where that seemed likely, a weaker kick was tried too.", "limits": "This is one site and one direction, and counts only the first flight. What leaves is taken to be neutral, and the electrons stay in their lowest state that was found. Their total spin is free to change, which a real flight may be too quick for, and would then cost more. There are no vibrations, which would spread the threshold, and no spin–orbit coupling, which would lower it for a heavy open-shell atom. It isn't the ion energy at which sputtering begins, since an ion passes on only part of its energy, and that has to be turned outwards.", "check_against_measurements": "Three thresholds in r²SCAN were checked against electron-beam damage. A threshold's largest part is the energy to free an atom, which was checked by 24 elements' cohesive energies, without zero-point or spin–orbit terms. In r²SCAN those are a mean of 0.36 eV (6%) off, and the differences between elements 0.51 eV (25%), of which 94% have the right sign. The three thresholds meet the marks that were set beforehand, but those differences miss theirs, of 20%, so a comparison between elemental solids is rough. Si's own cohesive energy is 4.67 eV, 0.2% over its sublimation enthalpy at 298 K (CODATA, 1989). Its bonds to other elements weren't checked.", "slab": "H₃₆Si₇₅, over 154 Å². The slab was cut from the bulk crystal, with 3 bilayers, adatoms on T4 sites and an H-capped back. The lowest bilayer and its H are held. Of the surface before its modification: The (2×2) pattern is a model of the real face's larger 7×7 reconstruction. The modified layer is the lowest, in r²SCAN+rVV10 in our DFT code, of those that learned potentials proposed after 22,731 trial structures. A plasma leaves a layer that is less ordered, and often thicker. Its lattice is r²SCAN+rVV10's, from our DFT code. Its free atoms were relaxed in r²SCAN in VASP, to a largest force of 0.03 eV/Å.", "threshold_in_r²SCAN": {"eV": 3.83, "between_eV": [3.723, 3.928], "found": "as the middle of those two kicks, to within 2.7%", "the_Si_leaves_just_above_it_as": "SiH₃", "ratio_to_the_frozen_removal_energy": 1.28}, "the_kicked_atoms": {"about": "In r²SCAN, before the kick. Bonds are judged by distance, up to 1.25 times the covalent radii's sum, but none is counted between a compound's cations, and only one for an H on a non-metal. Bader's charges scatter by about 0.1 e between like atoms, and divide a bond between the host's own atoms unreliably.", "kicked_mass_Da": 31.1, "depth_of_the_Si_under_the_highest_atom_Å": 0.73, "bonds_to_the_rest_Å": {"Si–Si": [2.35]}, "bonds_within_the_group_Å": {"Si–H": [1.48, 1.49, 1.49]}, "Bader_charges_e": {"the_kicked_Si": 1.89, "the_whole_group": 0.0, "mean_of_the_atoms_that_hold_it": {"Si": 0.62}}, "the_slab's_gap_on_these_k_points_eV": 1.59}, "frozen_removal_energy": {"about": "The energy to take the kicked atoms far away with every atom frozen, theirs and the slab's, as single points on the r²SCAN structure. The slab and the free atoms are each neutral, and each the lowest that a few starting spins led to. The other methods start from r²SCAN's electronic states, and only rVV10 has long-range dispersion. Nothing relaxes, so it's more than a desorption energy.", "eV": {"r²SCAN": 2.99, "r²SCAN+rVV10": 3.14, "PBEsol": 3.17, "RPBE": 2.68, "HSE06": 3.02}, "the_methods": "agree that it costs energy", "spread_eV": 0.49, "spread_%_of_r²SCAN's": 16.3, "moments_in_r²SCAN_μB": {"free SiH₃": 1, "the slab that is left": 1.0}}, "trials_in_r²SCAN": [{"kick_eV": 3.723, "outcome": "the Si turned back", "after_fs": 129, "steps_calculated": 60, "highest_rise_of_the_group's_centre_Å": 2.25, "gained_by_changes_of_spin_state_eV": 0.02, "drift_of_the_total_energy_%_of_the_kick": 0.7}, {"kick_eV": 3.928, "outcome": "SiH₃ leaves", "after_fs": 115, "steps_calculated": 68, "highest_rise_of_the_group's_centre_Å": 2.75, "kinetic_energy_along_the_normal_eV": 0.17, "binding_that_remains_eV": 0.11, "spare_eV": 0.02, "gained_by_changes_of_spin_state_eV": 0.03, "drift_of_the_total_energy_%_of_the_kick": 0.7}, {"kick_eV": 4.48, "outcome": "SiH₃ leaves", "after_fs": 76, "steps_calculated": 39, "highest_rise_of_the_group's_centre_Å": 2.67, "kinetic_energy_along_the_normal_eV": 0.99, "binding_that_remains_eV": 0.12, "spare_eV": 0.84, "gained_by_changes_of_spin_state_eV": 0.01, "drift_of_the_total_energy_%_of_the_kick": 0.6}], "the_slowest_flight_that_left": {"about": "In r²SCAN, after the kick of 3.928 eV. The rise, the kinetic energy and the pull are along the normal, for the centre of mass of the kicked atoms with any ligands that hung on them, less any that have broken away. Their moment is that within the PAW spheres, which hold only part of it.", "columns": ["fs", "rise_Å", "kinetic_energy_eV", "the_cell's_potential_energy_eV", "pull_back_eV_per_Å", "moment_μB"], "rows": [[12.38, 0.58, 3.09, 0.8, 2.07, 0.0], [22.9, 1.01, 2.21, 1.54, 2.0, 0.0], [38.3, 1.51, 1.28, 2.27, 1.7, 0.0], [60.3, 2.01, 0.57, 2.95, 0.98, 0.22], [93.3, 2.51, 0.23, 3.53, 0.41, 0.28]], "hardest_pull_eV_per_Å": 2.1, "at_a_rise_of_Å": 0.76, "as_SiH₃_comes_clear": {"angle_from_the_normal_deg": 12, "kinetic_energy_of_its_sideways_motion_eV": 0.01, "kinetic_energy_of_its_rotation_and_vibration_eV": 0.0, "kinetic_energy_of_the_slab_eV": 0.22, "largest_move_of_an_atom_of_the_slab_Å": 1.5}}, "tests_of_the_method": {"The frozen removal energy in r²SCAN on a Γ-centred 3×3 mesh": {"eV": 2.99, "difference_eV": 0.0, "difference_%": 0.0}}, "structure": {"about": "In Å, with atoms counted from 0.", "cell": [[13.315, 0.0, 0.0], [-6.657, 11.531, 0.0], [0.0, 0.0, 25.8]], "symbols": ["Si", "Si", "Si", "Si", "Si", "Si", "Si", "Si", "Si", "Si", "Si", "Si", "Si", "Si", "Si", "Si", "Si", "Si", "Si", "Si", "Si", "Si", "Si", "Si", "H", "H", "H", "H", "H", "H", "H", "H", "H", "H", "H", "H", "Si", "Si", "Si", "Si", "Si", "Si", "Si", "Si", "Si", "Si", "Si", "Si", "Si", "Si", "Si", "Si", "Si", "Si", "Si", "Si", "Si", "Si", "Si", "Si", "Si", "Si", "Si", "Si", "Si", "Si", "Si", "Si", "Si", "Si", "Si", "Si", "Si", "Si", "Si", "Si", "Si", "Si", "Si", "Si", "Si", "H", "H", "H", "H", "H", "H", "H", "H", "H", "H", "H", "H", "H", "H", "H", "Si", "Si", "Si", "Si", "Si", "Si", "H", "H", "H", "H", "H", "H", "H", "H", "H"], "positions": [[2.219, 0.0, 3.497], [2.219, 3.844, 3.497], [-1.11, 5.766, 3.497], [-1.11, 9.609, 3.497], [5.548, 1.922, 3.497], [2.219, 7.687, 3.497], [8.877, 0.0, 3.497], [8.877, 3.844, 3.497], [5.548, 5.766, 3.497], [5.548, 9.609, 3.497], [-1.11, 1.922, 3.497], [-4.438, 7.687, 3.497], [0.0, 0.0, 4.282], [0.0, 3.844, 4.282], [-3.329, 5.766, 4.282], [-3.329, 9.609, 4.282], [3.329, 1.922, 4.282], [0.0, 7.687, 4.282], [6.658, 0.0, 4.282], [6.658, 3.844, 4.282], [3.329, 5.766, 4.282], [3.329, 9.609, 4.282], [9.986, 1.922, 4.282], [6.658, 7.687, 4.282], [2.221, 0.004, 2.0], [2.236, 3.848, 2.002], [-1.115, 5.782, 2.002], [-1.116, 9.598, 2.002], [5.542, 1.939, 2.002], [2.221, 7.691, 2.0], [8.894, 0.004, 2.002], [8.879, 3.847, 2.0], [5.541, 5.754, 2.002], [5.542, 9.626, 2.002], [12.199, 1.91, 2.002], [-4.421, 7.691, 2.002], [-3.324, 9.604, 6.635], [3.337, 1.918, 6.636], [-0.016, 3.867, 6.612], [0.007, 7.679, 6.632], [7.775, 9.612, 7.429], [1.099, 1.956, 7.341], [-2.221, 3.832, 7.437], [-2.213, 7.677, 7.414], [-2.207, 7.67, 9.764], [4.486, -0.047, 9.802], [1.11, 5.766, 9.788], [-4.424, 7.656, 10.526], [2.325, -0.167, 10.674], [-1.109, 5.751, 10.554], [-0.965, 9.476, 12.887], [-3.325, 17.295, 6.635], [3.336, 9.612, 6.63], [-0.005, 11.533, 6.633], [-0.005, 15.372, 6.635], [7.775, 17.288, 7.431], [1.113, 9.609, 7.394], [-2.221, 11.521, 7.441], [-2.226, 15.372, 7.434], [-2.191, 15.372, 9.791], [4.45, 7.674, 9.765], [1.117, 9.592, 9.733], [1.111, 13.445, 9.785], [-4.243, 15.683, 10.873], [2.227, 7.697, 10.513], [12.25, 9.564, 10.547], [-1.103, 13.435, 10.56], [-1.016, 17.338, 12.889], [3.326, 13.45, 6.636], [9.991, 5.756, 6.632], [6.66, 7.696, 6.627], [6.658, 11.532, 6.639], [14.422, 13.451, 7.428], [7.768, 5.769, 7.393], [4.443, 7.689, 7.416], [4.442, 11.535, 7.431], [11.074, 3.84, 9.799], [7.767, 5.773, 9.732], [7.776, 9.574, 9.784], [8.846, 3.867, 10.518], [18.895, 5.768, 10.54], [-0.452, 10.754, 13.441], [-2.184, 18.073, 13.433], [2.224, 7.71, 12.005], [-4.954, 14.424, 11.185], [-4.418, 7.644, 12.019], [-2.309, 9.207, 13.456], [8.817, 3.922, 12.01], [0.224, 18.016, 13.345], [1.672, 1.071, 10.216], [-1.092, 13.441, 12.054], [3.438, 0.402, 13.624], [-1.026, 15.953, 13.425], [-3.898, 16.301, 12.188], [-0.056, 8.376, 13.294], [-1.116, 5.768, 12.049], [2.177, -0.09, 13.016], [11.906, 1.903, 10.821], [4.42, 11.507, 9.786], [2.199, 11.497, 10.521], [5.553, 9.594, 10.549], [4.67, 13.368, 13.097], [1.089, 0.864, 13.357], [5.01, 12.03, 13.645], [5.552, 9.58, 12.044], [13.383, 1.897, 10.801], [2.194, 11.462, 12.015], [3.227, 13.612, 13.324], [1.844, -1.416, 13.592], [5.451, 14.399, 13.827], [1.059, 2.068, 8.822]], "held_atoms": [0, 1, 2, 3, 4, 5, 6, 7, 8, 9, 10, 11, 12, 13, 14, 15, 16, 17, 18, 19, 20, 21, 22, 23, 24, 25, 26, 27, 28, 29, 30, 31, 32, 33, 34, 35], "kicked_atoms": [101, 103, 107, 109], "direction_of_the_kick": [0, 0, 1], "moves_of_over_0.2_Å_by_the_end_of_the_trial_at_3.928_eV": {"Si 42": [0.03, -0.08, 0.24], "Si 75": [0.04, 0.08, 0.26], "Si 76": [0.05, -0.11, 0.33], "H 89": [-0.21, -0.02, 0.14], "Si 97": [-0.32, 0.01, 0.7], "Si 98": [0.05, 0.1, 0.35], "Si 101": [0.22, 0.05, 2.76], "H 102": [0.02, -0.14, 0.15], "H 103": [0.28, 0.0, 2.56], "H 105": [-0.49, 0.02, 1.42], "H 106": [-0.2, 0.03, 0.06], "H 107": [0.47, 0.23, 3.29], "H 109": [0.56, -0.04, 2.2]}}, "run_times": ["r²SCAN relaxation in VASP (111 atoms): 764 s on 32 vCPUs (AMD EPYC).", "single point in VASP (r²SCAN), 6 runs (107 to 111 atoms): 141 to 973 s each on 32 vCPUs (AMD EPYC, Intel Xeon).", "single points of a free atom or molecule in VASP, in several spin states (r²SCAN), 3 runs (4 atoms): 40 to 114 s each on 16 vCPUs (AMD EPYC, Intel Xeon).", "a leg of a r²SCAN trajectory in VASP, 6 runs (111 atoms): 2,101 to 6,433 s each on 32 vCPUs (AMD EPYC, Intel Xeon).", "single points in VASP (r²SCAN, r²SCAN+rVV10, PBEsol, RPBE), 2 runs (107 to 111 atoms): 363 to 848 s each on 32 vCPUs (AMD EPYC, Intel Xeon).", "single points of a free atom or molecule in VASP, in several spin states (r²SCAN, r²SCAN+rVV10, PBEsol, RPBE) (4 atoms): 146 s on 16 vCPUs (AMD EPYC).", "r²SCAN single point in VASP, with Bader's charges by critic2 (111 atoms): 135 s on 32 vCPUs (Intel Xeon).", "single points in VASP (r²SCAN, HSE06), 2 runs (107 to 111 atoms): 2,146 to 2,440 s each on 32 vCPUs (AMD EPYC, Intel Xeon).", "single points of a free atom or molecule in VASP, in several spin states (r²SCAN, HSE06) (4 atoms): 63 s on 16 vCPUs (AMD EPYC)."]}